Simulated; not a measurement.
{"formula": "AgCu2SbSe4", "space_group": "I-42m", "property": "electronic permittivity and Born charges", "method": {"name": "HSE06 perturbation theory, with the ions held, on the structure from r²SCAN", "program": "dft", "known_error": "In our tests of HSE06 on 19 crystals without moments, the electronic permittivity was typically 2% from the measured one, and at worst 35% too low."}, "notes": ["HSE06, or a U, can also open a gap in a crystal that is really a metal, and an insulator's response then doesn't apply to it.", "The structure's stability wasn't tested in HSE06.", "The remaining notes are on the crystal's structure and ground state.", "The ground state's two gaps alone don't show whether spin–orbit coupling has inverted the bands.", "r²SCAN puts Cu's and Ag's filled d levels too high, so such a compound's gap is typically 0.6 to 1.1 eV too narrow, and can close."], "caution": "Some of these results are doubtful; see the notes after them.", "structure": {"cell": {"a": 5.849, "c": 11.297}, "sites": [["Ag", "2a", 0, 0, 0], ["Cu", "4d", 0, 0.5, 0.25], ["Sb", "2b", 0, 0, 0.5], ["Se", "8i", 0.245, 0.245, 0.3594]], "relaxed_in": "r²SCAN", "starting_structure": "a calculated one from the Alexandria database"}, "values": {"electronic_permittivity": null, "refractive_index": null, "principal_refractive_indices": null, "birefringence": null, "reflectance_below_the_gap": null, "electronic_polarisability_Å3_per_formula_unit": null, "electronic_permittivity_tensor": null, "born_charges_e": null}, "ground_state": {"method": "r²SCAN", "program": "dft", "energy_above_hull_meV_per_atom": 15, "magnetic_order": "none"}, "notes_on_the_results": {"notes": ["The numbers that follow are only as calculated, and are too unsure to count as results. The response to a field didn't converge with the k-points of our usual mesh, and no finer one was run. The DFT code puts the error of ε∞ at 18. In HSE06 the least direct gap is under our limit of 0.3 eV, below which the response to a field may not be converged.", "Electronic permittivity ε∞, with the ions held: 11.37 in the plane of a and b and 13.07 along c, with a mean of 11.94. Well below the gap and above the vibrations, the mean gives a refractive index of 3.455, and the birefringence is 0.242, with the higher index for a field along c.", "Born charges in e, as means over directions: Ag +1.23, Cu +0.98, Sb +2.50 (principal values +2.22, +2.22 and +3.08), Se −1.42 (principal values −1.80, −1.33 and −1.14).", "The crystal has no gap in r²SCAN, and a separate run found one of 0.28 eV in HSE06. Band gap in HSE06, with spin–orbit coupling: 0.21 eV, against 0.28 eV without it.", "Where the gap without exact exchange is narrow or closed, as it is here, HSE06's electronic permittivity can be far off."]}, "run_times": {"this_property": ["HSE06 single point (8 atoms, 75 k-points): 28 s on 16 vCPUs (AMD EPYC).", "HSE06 DFPT permittivity and Born charges with their ground state (8 atoms, 75 k-points, 144-point k-mesh for the field's response in a reduced basis, 2×2×2 k-mesh for the exact exchange in that response): 30 min on 32 vCPUs (AMD EPYC).", "Together these used 16 vCPU-hours."]}}